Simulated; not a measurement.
{"formula": "Mn7Si3O14", "space_group": "P2_1", "property": "band gap", "method": {"name": "HSE06, without phonons or spin–orbit coupling", "program": "dft", "known_error": "In our tests on 44 magnetic insulators of 3d metals, HSE06 missed the measured gap, mostly an edge of absorption, by 0.7 eV on average, and was usually too wide."}, "notes": ["Whether the gap is direct is judged in the zone of the magnetic cell, which is twice as large as the crystal's primitive cell and folds its bands.", "The remaining notes are on the crystal's structure and ground state.", "r²SCAN+U can choose the wrong magnetic order, or give one to a crystal that really has none."], "values": {"band_gap_eV": 2.27, "gap_type": "indirect, but nearly direct", "least_direct_gap_eV": 2.28, "sizes_of_the_largest_moments_within_atomic_spheres_μB": {"Mn": 4.25}}, "structure": {"cell": {"a": 10.504, "b": 4.86, "c": 11.161, "beta": 105.03}, "sites": [["Mn", "2a", 0.0699, 0.0159, 0.1342], ["Mn", "2a", 0.0811, 0.4518, 0.4273], ["Mn", "2a", 0.1722, 0.4698, 0.6988], ["Mn", "2a", 0.2564, 0.4878, 0.991], ["Mn", "2a", 0.3299, 0.5, 0.2937], ["Mn", "2a", 0.4112, 0.5219, 0.5924], ["Mn", "2a", 0.4246, 0.9541, 0.8444], ["Si", "2a", 0.1134, 0.0528, 0.8435], ["Si", "2a", 0.2685, 0.0671, 0.4343], ["Si", "2a", 0.3833, 0.9121, 0.1399], ["O", "2a", 0.023, 0.1827, 0.7128], ["O", "2a", 0.0591, 0.6516, 0.5617], ["O", "2a", 0.0726, 0.2026, 0.9598], ["O", "2a", 0.1109, 0.7224, 0.8514], ["O", "2a", 0.1636, 0.2159, 0.312], ["O", "2a", 0.2202, 0.2298, 0.5434], ["O", "2a", 0.2375, 0.7787, 0.1393], ["O", "2a", 0.2553, 0.2026, 0.8433], ["O", "2a", 0.2714, 0.7374, 0.4317], ["O", "2a", 0.3208, 0.6837, 0.7189], ["O", "2a", 0.3795, 0.2454, 0.1443], ["O", "2a", 0.4128, 0.2023, 0.4367], ["O", "2a", 0.417, 0.7789, 0.0178], ["O", "2a", 0.4823, 0.7613, 0.2601]], "relaxed_in": "r²SCAN+U (U = 1.7 eV on Mn)", "starting_structure": "a calculated one from the Materials Project"}, "ground_state": {"method": "r²SCAN+U", "program": "dft", "energy_above_hull_meV_per_atom": 52, "band_gap_eV": 1.02, "magnetic_order": "antiferromagnetic"}, "run_times": {"this_property": ["HSE06 single point with band energies (96 atoms, 6 k-points, bands at 3 k-points, spin-polarised): 8.7 min on 32 vCPUs (Intel Xeon)."]}}